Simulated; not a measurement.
{"formula": "K2IrBr6", "space_group": "Fm-3m", "property": "Bader charges", "method": {"name": "r²SCAN+rVV10, with Bader's analysis of the density", "program": "our DFT code", "known_error": "In our tests on over 100 crystals, our DFT code's and VASP's mean charges of an element differed by 0.01 e in the median, and by about 0.3 e at most, in perchlorates, where our DFT code's match a calculation with all the electrons."}, "notes": ["A Bader charge is not an oxidation state: in a salt it's usually smaller, and in an alloy it also counts how the atoms share the space.", "Our own script averages the atoms' charges, and gives any maximum of the density on a bond between two like atoms of a non-metal or metalloid to those atoms.", "Electrons between the atoms, as in an electride, count as an atom's unless the density has a maximum there.", "The values leave out spin–orbit coupling.", "The remaining notes are on the crystal's structure and ground state.", "Without a U, r²SCAN+rVV10 can turn an insulating oxide or halide with moments into a metal.", "The magnetic orders were compared without spin–orbit coupling, which is strong on Ir, and can change which is lowest.", "r²SCAN+rVV10 can give a metal moments that are too large, or that the real one lacks, and can choose the wrong order."], "caution": "The crystal's structure or ground state is in some doubt; see the notes after the results.", "values": {"mean_charges_e": {"K": 0.87, "Ir": 0.82, "Br": -0.43}, "mean_basin_volumes_Å3": {"K": 22.1, "Ir": 15.7, "Br": 33.8}}, "structure": {"cell": {"a": 10.167}, "sites": [["K", "8c", 0.25, 0.25, 0.25], ["Ir", "4a", 0, 0, 0], ["Br", "24e", 0.2432, 0, 0]], "relaxed_in": "r²SCAN+rVV10", "starting_structure": "a calculated one from the Materials Cloud three-dimensional crystals database, as copied in the data set Massive Atomic Diversity"}, "ground_state": {"method": "r²SCAN+rVV10", "program": "our DFT code", "energy_above_hull_meV_per_atom": 8, "magnetic_order": "ferromagnetic"}, "notes_on_the_results": {"notes": ["The remaining notes are on the crystal's structure and ground state.", "The crystal lies 8 meV per atom above another structure of this formula, one built by analogy with a form of K₂SnBr₆, in space group P4/mnc.", "The Ir ions lie on a symmetry axis and, by a rough count from the net moment, may have their d level partly filled. Uniform strains that split it led to no clearly lower state, but no run started from a Jahn–Teller distortion that alternates from ion to ion. So r²SCAN+rVV10 could have missed a gap that needs such a distortion, or an order of the orbitals or charges.", "Spin–orbit coupling takes the ground state's largest spin moment from 0.51 to 0.19 μB."]}, "run_times": {"this_property": ["Our DFT code, r²SCAN+rVV10 single point with Bader charges (9 atoms, 8×8×8 k-mesh, spin-polarised): 14 s on 16 vCPUs (AMD EPYC)."]}}